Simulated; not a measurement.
{"material": "amorphous Ge₁₂Sn₁₁Te₃₉Se₃₈", "nominal_atomic_percent": {"Ge": 12.0, "Se": 38.0, "Sn": 11.0, "Te": 39.0}, "how_its_cells_were_made": "A learned potential (a NEP) cooled 6 melts of about 100 atoms (starting temperature 1200 K) at 0.7 K/ps, under 0.3 GPa, and another, PET-MAD, annealed them. VASP, in r²SCAN+rVV10 without spin, then relaxed each glass's atoms and volume at 0 K. The melts were cooled under a load, which was chosen to bring six trial glasses near their measured densities. So fast a quench leaves more disorder than a real glass has, and the composition may really crystallise or unmix.", "cell": "Number 3 of 6. One cell's values scatter about the glass's.", "atoms_in_the_cell": {"Ge": 12, "Se": 38, "Sn": 11, "Te": 39}, "structure": {"method": "A learned potential's quench, last relaxed in r²SCAN+rVV10 by our DFT code.", "cubic_cell_side_angstrom": 14.898, "positions_angstrom": {"Ge": [[4.99, 2.61, 12.44], [7.35, 0.45, 6.07], [9.69, 1.81, 3.55], [11.23, 13.08, 3.96], [14.39, 12.53, 8.26], [13.9, 10.05, 10.81], [11.58, 9.57, 2.31], [14.86, 14.36, 4.98], [11.99, 9.83, 7.73], [2.64, 5.46, 6.93], [4.58, 9.74, 4.18], [2.24, 12.32, 14.34]], "Se": [[2.82, 9.26, 5.57], [12.51, 14.65, 5.2], [7.16, 13.69, 7.72], [0.17, 8.76, 12.41], [2.98, 6.98, 8.72], [3.08, 10.12, 14.55], [0.64, 10.71, 9.26], [12.78, 11.29, 3.55], [4.04, 6.06, 12.63], [6.17, 14.7, 4.13], [4.31, 11.74, 2.93], [0.38, 5.43, 10.89], [2.36, 3.41, 8.11], [4.11, 10.97, 8.76], [9.58, 1.27, 5.84], [8.27, 5.37, 5.03], [4.51, 5.41, 5.46], [14.57, 14.56, 9.47], [8.87, 4.76, 8.89], [3.21, 14.55, 8.07], [6.07, 0.55, 12.66], [3.92, 2.48, 2.98], [1.24, 13.86, 3.09], [12.06, 12.17, 7.95], [3.59, 13.98, 0.5], [12.34, 8.59, 9.78], [2.1, 12.74, 12.0], [0.68, 5.79, 5.59], [14.88, 12.43, 0.13], [6.22, 2.39, 6.98], [5.18, 8.11, 2.57], [9.41, 12.4, 5.23], [11.63, 3.18, 3.57], [6.58, 10.25, 5.45], [12.65, 11.79, 11.77], [5.79, 3.81, 10.5], [0.77, 12.54, 6.26], [2.66, 2.48, 11.92]], "Sn": [[2.97, 4.65, 10.48], [14.55, 13.56, 11.89], [1.48, 1.54, 2.62], [7.15, 12.27, 3.79], [4.71, 12.71, 6.72], [3.55, 1.64, 6.25], [4.57, 9.94, 11.29], [6.57, 1.4, 9.4], [14.32, 9.97, 14.55], [4.79, 8.8, 7.43], [5.41, 10.17, 1.01]], "Te": [[2.16, 1.06, 14.68], [10.24, 14.23, 10.63], [6.33, 8.31, 13.79], [2.22, 6.54, 14.38], [8.45, 10.8, 9.04], [10.33, 14.64, 1.96], [4.58, 14.63, 10.39], [8.79, 8.29, 10.37], [3.46, 4.94, 3.16], [9.23, 8.81, 3.06], [7.98, 11.59, 1.17], [11.24, 4.75, 11.98], [9.59, 9.18, 7.08], [12.97, 7.32, 2.46], [11.36, 5.44, 7.97], [14.02, 3.24, 10.73], [10.41, 6.73, 4.61], [9.32, 6.83, 0.01], [14.21, 6.81, 7.52], [9.36, 1.74, 9.64], [8.68, 5.78, 12.42], [0.47, 8.56, 1.82], [11.99, 5.91, 14.49], [8.32, 10.06, 13.16], [12.86, 3.17, 8.19], [14.78, 3.94, 1.91], [10.81, 14.76, 13.22], [6.74, 11.85, 11.68], [7.63, 3.14, 2.76], [6.16, 7.58, 10.19], [6.86, 1.56, 0.55], [13.45, 0.77, 13.4], [7.39, 6.14, 7.31], [5.61, 3.92, 14.55], [0.3, 4.54, 14.08], [12.74, 1.8, 1.66], [11.59, 10.39, 14.76], [13.68, 9.03, 5.94], [0.42, 1.98, 5.39]]}}, "density": {"method": "The volume that VASP's r²SCAN+rVV10 gave after the learned potential's quench.", "known_error": "It was about 4% under the measured density in 32 chalcogenide glasses and films.", "g_per_cm3": 5.1}, "thermal_conductivity": {"method": "Calculated by the harmonic theory of Allen and Feldman, in r²SCAN+rVV10 without spin, by our plane-wave PAW DFT code. That relaxed the cell's atoms again at its volume, to 0.003 eV/Å, and found its force constants by perturbation theory, at 300 eV and Γ. They were interpolated to 4×4×4 wavevectors. The long-ranged forces of the Born charges are left out in this cell, where the filled and empty levels at that k-point, which may be a defect's, lie within 0.5 eV, and the levels there are smeared by 0.05 eV. A mode's diffusivity sums its couplings to the others by the heat flux, and we gave that sum's delta function a Gaussian's standard deviation of 0.31 meV, which is four spacings of the lower half of the modes. The modes have Bose–Einstein statistics, and the structure is frozen at every temperature. Anharmonicity, the long free paths of sound waves, any electrons' heat and a film's interfaces are left out.", "known_error": "It usually reads low, and it failed its check on changes. For about 35 chalcogenide glasses and films at room temperature, it gave a median of about 0.75 of the measured value, and 0.6 to 1.15 for eight in ten. Most bulk selenides read about 0.7, as did Ge₂Sb₂Te₅, the best-measured film, while one laboratory's films and two Te-rich glasses mostly read high. It followed the changes among bulk Ge–Ga–Se glasses, but among like tellurides it did worse than assuming none. Other temperatures are unchecked, and many such glasses soften or crystallise below 600 K.", "at_300_k_w_per_m_k": 0.134, "along_x_y_and_z_at_300_k_w_per_m_k": [0.122, 0.107, 0.172], "by_temperature_w_per_m_k": {"100 K": 0.126, "150 K": 0.13, "200 K": 0.132, "250 K": 0.133, "300 K": 0.134, "400 K": 0.134, "500 K": 0.135, "600 K": 0.135}}, "run_times": ["r²SCAN+rVV10 relaxation, perturbation theory and Allen–Feldman sums in our DFT code (100 atoms): 2,793 s on 16 vCPUs (AMD EPYC)."]}